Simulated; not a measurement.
{"material": "amorphous SiO₂/largely crystalline HfO₂ with an oxide layer of 50% Ge and 50% V, at 3.6×10¹⁴ cations/cm²", "family": "thinner and thicker dipole layers between amorphous silica and largely crystalline hafnia", "design": {"dopant": "V", "codopant": "Ge", "share": 50, "cations": 4}, "added_cations_1e14_per_cm2": {"Ge": 1.81, "V": 1.81}, "method": "Learned potentials made this structure. NEP89 quenched the two films, and PET-MAD relaxed them, and then, with every mass set to 25 u, melted the middle of the stack at 5000 K, held it at 3200 K for 4.5 ps, cooled it to 1400 K in 9 ps and then to 100 K, and relaxed it. r²SCAN at 500 eV (PAW, Γ point, dipole correction) then relaxed it for up to 12 steps, towards 0.12 eV/Å. Atoms tagged 0 stayed where the potentials put them, and those tagged 2 moved as one body. The undoped stacks' and crystalline oxides' values were calculated beforehand in the DFT code, with the same PAW files. A threshold shift is the vacuum step of a blank, which is the same stack with a layer of HfO₂, less this stack's. The blank's layer has as many cations as this one. What HSE06 adds to the blank is taken from a blank with eight. No cell was tested for whether bonds still join the silica to the hafnia.", "check_against_measurements": "At this dose the method failed its check. With La, Al and Y, mean shifts from the blank were 0.165 V off, where predicting no shift gives 0.166, though the three came out in the measured order. From the stack with no layer, which wasn't the check's zero, they were 0.05 V off. The measured values were interpolated or scaled from other doses, and the other elements and quantities are unchecked at this one. No measured shift was compared for Ge. No measured shift was compared for V.", "limits": "There is no silicon channel, gate metal or fixed charge, and the layer was put at the interface by hand. The potentials have no explicit long-range electrostatics. PET-MAD's energies favour large dipoles more than r²SCAN's do, so it probably exaggerates differences between layers. The slab's free faces can set its gap. The melt's height is fixed by an assumed volume for each oxide, which the added thickness mostly repeats.", "note": "This is one small glass. Its step scatters from glass to glass by 0.6 to 1.2 V, depending on the layer, so only the mean of many is a prediction. A state's shares are as the DFT code divides it among the atoms, and another division would give other shares.", "zero_of_the_shifts": "The blank only adds HfO₂ to HfO₂, which should shift nothing, yet its vacuum step lies 0.21 ± 0.05 V from that of the stack with no layer, for an unknown cause. So the zero of these shifts is unsure by about that much, and those from the blank were mostly more negative than the measured ones. This layer's mean shift is negative from the blank and positive from the stack with no layer, so the calculation doesn't show which way it moves a threshold.", "threshold_shift_of_all_cells_V": {"mean": -0.14, "standard_error": 0.072, "cells": 121, "mean_from_the_stack_with_no_layer": 0.063}, "r2SCAN": {"vacuum_step_hafnia_less_silica_eV": -0.458, "slab_gap_eV": 2.164, "highest_filled_state_shares": {"O": 0.96, "Si": 0.0, "Hf": 0.04, "V": 0.0, "Ge": 0.0}, "lowest_empty_state_shares": {"O": 0.27, "Si": 0.01, "Hf": 0.01, "V": 0.69, "Ge": 0.02}, "threshold_shift_V": -0.529, "largest_force_left_eV_per_angstrom": 0.103, "dopants": {"Ge": {"effective_coordination_number": 3.97, "oxygen_bond_angstrom": 1.762, "share_of_its_oxygens_on_Si": 0.62, "share_of_its_oxygens_on_Hf": 0.25}, "V": {"effective_coordination_number": 3.78, "oxygen_bond_angstrom": 1.733, "share_of_its_oxygens_on_Si": 0.22, "share_of_its_oxygens_on_Hf": 0.78}}, "Si_O_Si_bridges": 42, "oxygens_on_one_Si": 12, "O_O_bonds": 0}, "structure_from_the_learned_potentials": {"cell_angstrom": [10.5, 10.5, 28.0], "elements": "O O Si O O O O O O Si Si O Si Si Si O O O Si O O O Si O O O Si Si O O Si O O O Si O Si O O Si O O O O O Si O Si O Si Si O O Si Si Si O O O O O Si O O O O Si Si O O O O Hf Hf O Hf O O Hf O Hf O O Hf Hf O Hf O Hf O O O O O O Hf O O O O O Hf O Hf O O Hf Hf O O Hf O O O O O O O O O Hf O O O O Hf O O Hf Hf Hf O O Hf O Hf Hf O O O O O Hf O V O O V O O Ge O O Ge O O O", "tags": "1000010001111101010001000001111010010001110111011001110010010001001010101112121211112221212222111111221111212121222121221211221211112222222211221111111111111", "positions_angstrom": [[5.283, 3.926, 10.081], [2.27, 1.735, 8.323], [4.449, 5.534, 6.125], [8.019, 7.15, 5.132], [8.524, 3.012, 6.357], [10.273, 5.172, 10.397], [5.318, 6.712, 5.384], [0.569, 9.319, 8.573], [6.514, 10.289, 7.623], [4.489, 10.13, 9.608], [5.422, 0.463, 12.137], [5.567, 8.899, 9.452], [1.869, 1.841, 9.884], [1.56, 0.295, 14.56], [6.81, 8.898, 8.44], [10.402, 2.348, 15.723], [5.598, 1.404, 5.76], [8.316, 9.026, 9.07], [6.651, 0.181, 6.025], [6.735, 7.722, 7.33], [9.37, 0.597, 7.776], [5.186, 2.072, 11.994], [8.494, 4.187, 7.47], [1.124, 5.967, 8.248], [9.398, 8.479, 6.823], [2.342, 7.92, 7.101], [1.857, 1.486, 6.735], [9.816, 3.625, 10.088], [5.068, 1.168, 9.492], [2.351, 5.058, 10.816], [0.681, 0.086, 11.82], [7.057, 4.287, 8.17], [3.247, 8.311, 12.372], [2.818, 5.676, 6.031], [5.484, 4.293, 8.515], [1.5, 6.545, 12.972], [4.62, 2.615, 6.258], [8.17, 0.663, 5.588], [8.886, 5.684, 7.053], [7.735, 7.859, 14.863], [4.973, 10.254, 13.538], [7.958, 9.394, 14.33], [1.88, 10.378, 6.503], [6.982, 0.349, 11.67], [0.597, 2.701, 10.325], [1.192, 5.872, 9.922], [4.791, 5.529, 7.72], [1.725, 7.83, 12.004], [0.696, 9.031, 12.26], [1.972, 9.331, 7.736], [1.638, 6.504, 6.782], [8.546, 2.987, 10.913], [1.598, 0.387, 10.535], [3.872, 9.058, 13.67], [9.27, 1.555, 6.453], [6.573, 7.714, 5.71], [1.455, 7.39, 10.454], [0.367, 1.914, 6.176], [4.869, 4.063, 5.525], [9.659, 0.442, 11.483], [4.868, 2.918, 7.859], [9.285, 6.987, 6.171], [3.149, 9.836, 8.728], [7.026, 8.051, 16.31], [9.59, 3.572, 8.498], [6.321, 9.27, 5.238], [4.695, 2.447, 10.475], [9.541, 9.507, 8.079], [4.335, 10.172, 11.216], [3.066, 2.214, 5.938], [3.106, 2.545, 10.603], [0.346, 6.641, 5.78], [4.476, 4.985, 17.426], [7.52, 7.754, 18.153], [10.073, 0.42, 19.231], [3.06, 0.793, 21.33], [5.368, 1.251, 17.033], [8.31, 9.885, 20.852], [3.192, 1.265, 17.349], [6.559, 7.48, 22.865], [10.242, 1.676, 17.678], [10.261, 5.899, 19.113], [3.484, 3.368, 16.658], [1.634, 3.432, 15.586], [10.06, 6.041, 21.342], [3.056, 4.667, 22.815], [8.313, 3.376, 22.438], [2.965, 5.24, 18.801], [4.811, 8.628, 22.436], [9.548, 3.345, 18.513], [1.311, 7.157, 21.049], [4.809, 1.911, 21.045], [4.81, 7.159, 21.047], [3.058, 9.917, 22.798], [1.92, 3.946, 13.7], [8.852, 0.538, 14.905], [0.828, 4.995, 16.681], [2.385, 1.438, 15.37], [8.311, 5.923, 17.32], [2.527, 8.374, 19.027], [10.058, 7.479, 22.864], [3.06, 6.04, 21.342], [3.388, 0.576, 19.205], [1.125, 4.492, 18.761], [1.362, 0.894, 13.059], [9.193, 7.158, 15.085], [6.559, 6.043, 21.339], [7.886, 4.568, 18.704], [10.064, 2.226, 22.858], [3.55, 5.999, 15.764], [8.31, 8.631, 22.436], [4.616, 7.3, 17.793], [8.315, 4.635, 20.859], [1.314, 1.911, 21.04], [1.306, 9.882, 20.851], [6.639, 6.963, 13.98], [6.562, 9.923, 22.808], [6.411, 9.52, 18.464], [4.815, 9.884, 20.852], [10.065, 4.669, 22.816], [0.756, 9.269, 18.684], [3.06, 2.223, 22.865], [6.778, 6.272, 19.281], [1.541, 2.619, 17.947], [4.806, 4.633, 20.859], [4.809, 3.376, 22.44], [0.12, 10.249, 15.006], [6.56, 4.67, 22.81], [3.196, 7.905, 16.456], [4.299, 9.126, 18.937], [10.137, 6.671, 16.763], [6.141, 4.043, 18.021], [8.309, 7.16, 21.047], [10.062, 0.792, 21.332], [6.56, 2.229, 22.861], [1.31, 8.626, 22.436], [6.56, 0.794, 21.333], [3.062, 7.477, 22.868], [10.059, 9.921, 22.807], [8.311, 1.91, 21.045], [1.232, 7.899, 16.854], [8.391, 1.852, 13.537], [1.313, 3.375, 22.438], [1.31, 4.631, 20.856], [6.719, 0.672, 17.803], [6.799, 1.504, 19.186], [9.469, 8.289, 18.068], [5.092, 6.133, 14.479], [5.733, 5.028, 15.489], [8.275, 0.88, 16.84], [2.515, 5.141, 12.604], [2.573, 9.502, 14.578], [1.308, 0.162, 17.411], [8.326, 1.489, 11.847], [4.222, 5.458, 13.095], [4.446, 7.972, 14.725], [3.842, 9.755, 17.039]]}, "structure_after_r2SCAN": {"cell_angstrom": [10.5, 10.5, 28.0], "elements": "O O Si O O O O O O Si Si O Si Si Si O O O Si O O O Si O O O Si Si O O Si O O O Si O Si O O Si O O O O O Si O Si O Si Si O O Si Si Si O O O O O Si O O O O Si Si O O O O Hf Hf O Hf O O Hf O Hf O O Hf Hf O Hf O Hf O O O O O O Hf O O O O O Hf O Hf O O Hf Hf O O Hf O O O O O O O O O Hf O O O O Hf O O Hf Hf Hf O O Hf O Hf Hf O O O O O Hf O V O O V O O Ge O O Ge O O O", "tags": "1000010001111101010001000001111010010001110111011001110010010001001010101112121211112221212222111111221111212121222121221211221211112222222211221111111111111", "positions_angstrom": [[5.26, 3.927, 10.076], [2.27, 1.735, 8.323], [4.449, 5.534, 6.125], [8.019, 7.15, 5.132], [8.524, 3.012, 6.357], [10.156, 5.212, 10.364], [5.318, 6.712, 5.384], [0.569, 9.319, 8.573], [6.514, 10.289, 7.623], [4.48, 10.125, 9.619], [5.286, 0.466, 12.189], [5.564, 8.904, 9.445], [1.814, 1.871, 9.88], [1.173, 0.42, 14.54], [6.81, 8.898, 8.44], [9.84, 2.41, 15.84], [5.598, 1.404, 5.76], [8.316, 9.024, 9.063], [6.651, 0.181, 6.025], [6.735, 7.722, 7.33], [9.37, 0.597, 7.776], [5.073, 2.08, 12.013], [8.494, 4.187, 7.47], [1.124, 5.967, 8.248], [9.398, 8.479, 6.823], [2.342, 7.92, 7.101], [1.857, 1.486, 6.735], [9.746, 3.645, 10.097], [5.034, 1.173, 9.518], [2.173, 5.085, 10.936], [0.488, 0.162, 11.762], [7.057, 4.287, 8.17], [2.994, 8.439, 12.42], [2.818, 5.676, 6.031], [5.484, 4.293, 8.515], [1.224, 6.663, 12.991], [4.62, 2.615, 6.258], [8.17, 0.663, 5.588], [8.886, 5.684, 7.053], [7.278, 8.072, 15.023], [4.702, 10.342, 13.585], [7.531, 9.613, 14.536], [1.88, 10.378, 6.503], [6.853, 0.346, 11.733], [0.551, 2.749, 10.321], [1.099, 5.892, 9.94], [4.791, 5.529, 7.72], [1.508, 7.912, 11.998], [0.459, 9.105, 12.184], [1.972, 9.331, 7.736], [1.638, 6.504, 6.782], [8.458, 3.031, 10.898], [1.504, 0.426, 10.535], [3.563, 9.186, 13.74], [9.27, 1.555, 6.453], [6.573, 7.714, 5.71], [1.332, 7.418, 10.451], [0.367, 1.914, 6.176], [4.869, 4.063, 5.525], [9.491, 0.531, 11.333], [4.868, 2.918, 7.859], [9.285, 6.987, 6.171], [3.149, 9.836, 8.728], [6.498, 8.209, 16.441], [9.59, 3.572, 8.498], [6.321, 9.27, 5.238], [4.642, 2.462, 10.484], [9.541, 9.507, 8.079], [4.285, 10.135, 11.216], [3.066, 2.214, 5.938], [3.055, 2.59, 10.573], [0.346, 6.641, 5.78], [3.921, 5.114, 17.558], [6.996, 7.905, 18.285], [9.487, 0.569, 19.372], [2.449, 0.984, 21.458], [4.822, 1.322, 17.121], [7.699, 10.076, 20.979], [2.629, 1.379, 17.458], [5.948, 7.671, 22.992], [9.66, 1.818, 17.845], [9.709, 6.074, 19.214], [2.958, 3.498, 16.762], [1.108, 3.554, 15.734], [9.448, 6.232, 21.469], [2.445, 4.858, 22.943], [7.702, 3.567, 22.566], [2.385, 5.334, 18.891], [4.2, 8.819, 22.563], [9.0, 3.51, 18.669], [0.7, 7.348, 21.177], [4.197, 2.103, 21.172], [4.199, 7.35, 21.174], [2.447, 10.108, 22.926], [1.504, 4.087, 13.849], [8.512, 0.768, 15.028], [0.267, 5.119, 16.79], [1.853, 1.566, 15.457], [7.776, 6.091, 17.468], [1.967, 8.551, 19.317], [9.447, 7.67, 22.992], [2.449, 6.231, 21.469], [2.796, 0.754, 19.319], [0.535, 4.616, 18.898], [1.076, 1.001, 13.025], [8.724, 7.354, 15.272], [5.948, 6.234, 21.466], [7.312, 4.738, 18.838], [9.453, 2.418, 22.986], [3.107, 6.112, 15.836], [7.699, 8.822, 22.564], [3.996, 7.44, 17.918], [7.704, 4.826, 20.986], [0.703, 2.102, 21.167], [0.694, 10.074, 20.979], [6.234, 7.142, 14.103], [5.951, 10.114, 22.935], [5.845, 9.644, 18.581], [4.204, 10.075, 20.98], [9.454, 4.86, 22.944], [0.22, 9.432, 18.849], [2.449, 2.414, 22.992], [6.189, 6.438, 19.398], [0.976, 2.778, 18.0], [4.194, 4.824, 20.987], [4.198, 3.567, 22.568], [-0.274, 10.362, 14.923], [5.949, 4.861, 22.937], [2.704, 8.027, 16.499], [3.716, 9.267, 19.083], [9.635, 6.829, 16.948], [5.587, 4.168, 18.161], [7.697, 7.351, 21.175], [9.451, 0.983, 21.459], [5.949, 2.421, 22.988], [0.699, 8.818, 22.564], [5.949, 0.985, 21.461], [2.451, 7.668, 22.995], [9.448, 10.112, 22.934], [7.7, 2.102, 21.173], [0.772, 8.015, 17.034], [8.169, 1.944, 13.506], [0.702, 3.567, 22.565], [0.699, 4.823, 20.984], [6.182, 0.786, 17.909], [6.209, 1.622, 19.296], [8.943, 8.46, 18.209], [4.712, 6.275, 14.623], [5.348, 5.215, 15.676], [7.76, 1.025, 16.97], [2.204, 5.213, 12.734], [2.234, 9.669, 14.587], [0.708, 0.308, 17.54], [8.172, 1.534, 11.836], [3.895, 5.532, 13.235], [4.043, 8.1, 14.835], [3.233, 9.871, 17.174]]}, "run_times": ["melt and quench of 2 cells with the learned potential PET-MAD, 64 runs (157 atoms): 1,964 to 4,456 s each on 4 vCPUs (AMD EPYC, Intel Xeon).", "r²SCAN relaxation, 128 runs (157 atoms): 90 to 927 s each on 16 vCPUs (AMD EPYC, Intel Xeon).", "HSE06 single point, 4 runs (157 atoms): 409 to 701 s each on 16 vCPUs (AMD EPYC)."]}